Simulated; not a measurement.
{"film": "amorphous InGaZnO₄ (cooled at 3 K/ps)", "defect": "two H in an oxygen vacancy", "method": "Plane-wave PAW DFT in VASP 6.6.1, with the potentials In_d, Ga_d_GW, Zn, O and H, at 450 eV, in a periodic amorphous cell of about 72 metal atoms, made self-consistent at the one k-point (¼, ¼, ¼). Each run begins with a rough one in PBEsol, which in a charged cell gives a BRMIX warning, as it starts from neutral atoms. Every run is a single point at a structure that r²SCAN relaxed in our DFT code, in a cell that a learned potential had quenched. A defect's structure is a minimum from a search about one site. It needn't be the lowest there, nor its charge the stable one. The cell has one defect for about 100 O, and a uniform background cancels any charge. Its O are matched to the perfect film's by the least movement, which also names any vacant site, and a distance from the defect is from the nearest of that site and its H. r²SCAN and LAK are meta-GGAs, and HSE06 is a screened hybrid. A quadrupole coupling, as NMR sees it, is C_Q = eQV_zz/h, where V_zz is the largest principal value in size of the electric field gradient at the nucleus, with the atoms at rest and no spin. η is that tensor's asymmetry, from 0 to 1, and near 1 the sign of C_Q means little. Q is 2.85783 for ²H, −25.58 for ¹⁷O, 772 for ¹¹⁵In, 107 for ⁷¹Ga and 122 for ⁶⁷Zn, in mb (Pyykkö, Mol. Phys. 116, 1328, 2018), the last good to 8%. The cores are frozen, so their polarisation is left out. The atoms described are any H, any hydroxyl's O, the nearest metal to any H on metal and, where electrons are trapped, the nearby metal or pair of metals whose spheres gain most s electrons in r²SCAN. Beside an H, those must also match the metals that hold the electrons in our DFT code. If that leaves no O or no metal, the most changed one is added, which is that within 4 Å whose 1s level the defect moves most, up or down. In, Ga and Zn count as bonded to O within 2.65, 2.35 and 2.5 Å, and to H within 2.45, 2.2 and 2.25, and H to O within 1.3.", "film's_making": "The film is modelled by 8 cubic, periodic and stoichiometric cells of 168 atoms, with no surface and no hydrogen of their own. A learned potential cooled each from a melt, at 3 K/ps from 1,900 to 700 K, at no pressure. r²SCAN relaxed the cells to zero pressure, though a cube keeps a shear stress of about 1 GPa, and aged them: it put a vacancy (neutral, and +2) or a proton at each O, or a hydride beside each metal atom, relaxed, undid that and relaxed again, and kept any form that was over 0.04 eV lower with no O–O or metal–metal bond. A wider search can still find lower ones. A sputtered or ALD film isn't made so, and its structure may differ.", "known_errors": "Against PySCF's r²SCAN with all electrons in 11 small molecules, the gradients at In, Ga and Zn were on average 10 to 12% too small with the usual potentials, and 2 to 4% with semicore ones, which free the next s and p shells. With either they were about 4% too small at O, and 3% too large at H. In four cells of amorphous InGaZnO₄, semicore potentials raised In's by 10%, Ga's by 9% and Zn's by 4%. No value here is corrected for that. In five defects' cells with the usual potentials, a cutoff of 600 eV or four k-points moved an element's in r²SCAN by under 1% on average. No larger cell was tried, and no second code has repeated a film.", "lab_check": "Against seven measured couplings of Zn, Ga and O in crystalline oxides and hydroxides, r²SCAN's median miss was 20%, which misses our bar of 15%, LAK's 20% and HSE06's 18%. r²SCAN's were 20 to 26% too small at three Ga, 43% at the one Zn, and up to 17% too large at three O. With semicore potentials, which we tried afterwards, its median miss was 18%. We found none at In or H, or in a film.", "series": "Quadrupole couplings: pairs of H in oxygen vacancies in amorphous InGaZnO₄ (cooled at 3 K/ps)", "cell": {"name": "cell 3, site 72", "atoms_with_no_defect": "In24 Ga24 Zn24 O96", "side_Å": 12.85, "film's_density_g/cm³": 5.88}, "charge": "+2", "hydrogen_is": "one H on metal and a hydroxyl", "metals_about_the_vacant_site_in_the_perfect_film": "InGaZn2", "atoms_within_4_Å_of_the_defect_or_described_below,_by_their_numbers_in_this_cell,_xyz_in_Å": "the vacant site: -0.17 -0.49 0.40; H 167: 0.00 0.00 0.00; H 168: -2.01 -1.27 2.24; O 118: -1.97 -0.79 1.36; O 88: -1.38 -2.17 3.40; Ga 43: -0.15 1.26 1.05; Zn 51: 0.86 -0.17 -1.45; Zn 69: -2.22 -1.86 -0.18; In 15: 0.47 -1.81 2.60; O 99: 2.06 -0.84 1.79; O 136: 1.31 2.32 0.71; O 81: -3.48 0.93 3.07; O 101: -4.36 -2.44 3.15; O 97: -1.75 2.06 0.72; O 107: 0.28 0.78 2.86; O 142: 2.06 -1.68 -0.91; In 3: -3.43 0.77 0.88; Ga 46: -4.52 -0.56 3.39; O 143: -0.33 -0.61 -2.92; O 149: -1.01 -2.97 -1.13; O 123: 1.52 1.58 -2.15; Zn 61: -1.31 -1.83 5.28; Zn 64: -4.95 -2.52 1.28; O 150: -5.20 -0.52 1.48; In 13: -1.52 -4.45 3.32; O 77: -3.22 -0.24 -1.08; Ga 31: 3.11 -1.71 0.60; In 17: -2.13 0.46 -2.75; O 104: -3.94 -2.87 -0.31; O 125: 0.32 -3.97 1.81; O 98: -4.02 -0.86 5.21; O 94: -2.95 -4.85 1.83; Zn 71: 2.37 0.86 2.82; Ga 44: 2.19 2.96 -0.83; Ga 42: -4.07 -2.80 5.07; O 116: -1.77 2.47 -2.43", "about_this_form": ["The film doesn't go back once this defect is undone, so its changes include a lasting rearrangement."], "nuclei": [{"nucleus": "²H of atom 167", "is": "an H on metal", "neighbours_(and_how_many_O_each_metal_has)": "Ga at 1.65 Å (3 O), Zn at 1.70 Å (3 O); nearest O at 2.52 and 2.75 Å", "C_Q_MHz": {"r²SCAN": 0.079, "LAK": 0.081, "HSE06": 0.082}, "η": {"r²SCAN": 0.27, "LAK": 0.27, "HSE06": 0.27}}, {"nucleus": "²H of atom 168", "is": "a hydroxyl's H", "neighbours_(and_how_many_O_each_metal_has)": "nearest O at 0.997 and 1.60 Å; its O has Zn at 1.88 Å (4 O), In at 2.20 Å (6 O)", "C_Q_MHz": {"r²SCAN": 0.196, "LAK": 0.193, "HSE06": 0.197}, "η": {"r²SCAN": 0.04, "LAK": 0.05, "HSE06": 0.04}}, {"nucleus": "¹⁷O of atom 118", "is": "a hydroxyl's O", "neighbours_(and_how_many_O_each_metal_has)": "Zn at 1.88 Å (4 O), In at 2.20 Å (6 O); H at 0.997 Å", "from_the_defect_Å": 1.0, "in_the_perfect_film": "Ga at 1.86 Å (5 O), Zn at 1.88 Å (5 O), In at 2.10 Å (6 O), Zn at 2.15 Å (5 O)", "moved_from_there_Å": 0.97, "in_the_perfect_film_in_r²SCAN": {"C_Q_MHz": 2.83, "η": 0.89}, "C_Q_MHz": {"r²SCAN": -4.13, "LAK": -4.3, "HSE06": -4.24}, "η": {"r²SCAN": 0.62, "LAK": 0.57, "HSE06": 0.62}}, {"nucleus": "⁷¹Ga of atom 43", "is": "the nearest metal to an H on metal", "neighbours": "O at 1.81, 1.83 and 1.92 Å; H at 1.65 Å; nearest metal Zn at 3.06 Å", "from_the_defect_Å": 1.65, "in_the_perfect_film": "O at 1.81, 1.84, 1.88 and 1.92 Å; nearest metal Zn at 3.07 Å", "moved_from_there_Å": 0.13, "in_the_perfect_film_in_r²SCAN": {"C_Q_MHz": 16.4, "η": 0.66}, "C_Q_MHz": {"r²SCAN": -14.1, "LAK": -14.1, "HSE06": -14.8}, "η": {"r²SCAN": 0.23, "LAK": 0.26, "HSE06": 0.21}}], "other_atoms_within_4_Å": {"columns": "the atom (and its neighbours), its distance from the defect in Å, C_Q in MHz in the perfect film in r²SCAN, the same here in r²SCAN, LAK and HSE06, and η here in r²SCAN", "rows": ["O 88 (In2Zn, was In2GaZn) 1.60 2.85 4.24 4.13 4.34 0.53", "Zn 51 (3 O and 1 H, was 4 O) 1.70 -15.0 14.1 14.1 14.2 0.56", "Zn 69 (4 O, was 5 O) 2.49 -26.9 25.9 26.3 26.4 0.87", "In 15 (5 O, was 6 O) 2.57 -382 -436 -432 -467 0.51", "O 99 (InGaZn) 2.65 5.67 6.23 5.90 6.38 0.24", "O 136 (Ga2Zn) 2.75 4.70 4.24 3.96 4.42 0.75", "O 81 (InGa2) 2.77 4.95 4.94 4.59 5.19 0.78", "O 101 (Ga2Zn2) 2.78 3.99 4.70 4.39 4.91 0.16", "O 97 (InGaZn) 2.79 5.43 5.24 4.87 5.48 0.79", "O 107 (InGa2Zn) 2.80 -3.21 -3.74 -3.56 -3.89 0.66", "O 142 (Ga2Zn) 2.81 3.91 3.95 3.60 4.18 0.52", "In 3 (6 O) 2.83 -200 98 95 105 0.64", "Ga 46 (5 O) 2.85 18.0 20.6 20.7 21.4 0.45", "O 143 (In2Zn) 3.00 5.79 5.66 5.32 5.90 0.55", "O 149 (InGaZn) 3.03 5.91 5.63 5.30 5.83 0.40", "O 123 (InGaZn2) 3.07 2.36 2.43 2.32 2.52 0.62", "Zn 61 (4 O) 3.17 31.6 -32.2 -32.5 -33.9 0.89", "Zn 64 (4 O, was 5 O) 3.33 -22.0 25.2 25.8 25.6 0.61", "O 150 (In2GaZn, was In2Zn2) 3.36 -1.66 -2.14 -1.98 -2.33 0.46", "In 13 (6 O) 3.39 198 244 243 257 0.40", "O 77 (In3Zn) 3.40 -1.74 -2.35 -2.14 -2.56 0.75", "Ga 31 (4 O) 3.51 13.3 8.9 9.0 9.3 0.48", "In 17 (5 O) 3.51 175 178 175 186 0.21", "O 104 (InZn3) 3.58 2.50 -1.11 -1.02 -1.13 0.77", "O 125 (In4) 3.59 1.31 1.67 1.49 1.82 0.18", "O 98 (InGa2, was Ga2Zn) 3.61 -1.79 -0.93 -0.82 -1.00 0.83", "O 94 (InGaZn) 3.72 4.92 4.34 4.05 4.52 0.58", "Zn 71 (4 O) 3.76 26.5 28.0 28.6 28.3 0.53", "Ga 44 (5 O) 3.78 -16.4 -17.1 -17.2 -17.7 0.44", "Ga 42 (5 O) 3.82 12.1 -12.4 -12.5 -12.9 0.90", "O 116 (In3) 3.89 3.37 3.37 3.10 3.59 0.87"]}, "run_times": ["r²SCAN ground state, with core levels and field gradients, in VASP, 2 runs (168 to 169 atoms): 827 to 847 s each on 16 vCPUs (AMD EPYC).", "LAK ground state, with core levels and field gradients, in VASP (169 atoms): 938 s on 16 vCPUs (AMD EPYC).", "HSE06 ground state, with core levels and field gradients, in VASP (169 atoms): 2,441 s on 16 vCPUs (AMD EPYC)."]}